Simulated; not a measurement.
{"formula": "PdCu9Au2", "space_group": "P4/mmm", "property": "Mössbauer parameters", "of": {"nucleus": "197Au"}, "method": {"name": "r²SCAN", "program": "dft", "known_error": "Those of linear gold(I) were 11 to 38% too small, and those of square-planar gold(III) up to 1.9 mm/s off, most of all where the measured one is near zero."}, "notes": ["Spin–orbit coupling is left out, which can move the gradients at and beside Au. In our tests it moved some heavy elements' by next to nothing, and Bi's in Bi₂Se₃ by over half.", "The line was fitted to shifts from −1.47 to +2.45 mm/s, so one outside that range may be further off."], "caution": "Some of these results are doubtful; see the notes after them.", "values": {"sites": {"Au": {"isomer_shift_mm_per_s": null, "quadrupole_splitting_mm_per_s": -0.11}}}, "structure": {"cell": {"a": 3.715, "c": 11.125}, "sites": [["Pd", "1a", 0, 0, 0], ["Cu", "1c", 0.5, 0.5, 0], ["Cu", "2e", 0, 0.5, 0.5], ["Cu", "2h", 0.5, 0.5, 0.3303], ["Cu", "4i", 0, 0.5, 0.1622], ["Au", "2g", 0, 0, 0.3311]], "relaxed_in": "r²SCAN", "starting_structure": "a calculated one from the Alexandria database"}, "ground_state": {"method": "r²SCAN", "program": "dft", "energy_above_hull_meV_per_atom": 0, "magnetic_order": "none"}, "notes_on_the_results": {"notes": ["The parameters are for atoms at rest. Velocities are for the γ ray of 77.3 keV. The splitting has the sign of eQVzz, for the ground level's tabulated quadrupole moment Q of +547 mb (Stone, IAEA, INDC(NDS)-0833, 2021).", "At Au the isomer shift comes out as +2.61 mm/s.", "At Au, a coarser mesh of k-points changes the quadrupole splitting by 0.03 mm/s.", "So its gradient, in 10²¹ V/m², isn't given as a value: Vzz = −1.05 along c and η = 0.", "By Löwdin's projections in the DFT code, Au's d orbitals hold 9.73 electrons, and dxy + dx²−y² − (dxz + dyz)/2 − dz² is 0.00, with z along the axis of Vzz. These counts move charge from anions to cations, so they compare only between sites with like neighbours, and to about 0.03 electron. A positive imbalance makes Vzz more positive, but uneven p orbitals, which aren't counted, often outweigh it.", "The isomer shift is against a source in Pt, from the density at the nucleus by a straight line that is fitted to the measured shifts of 12 sites. It misses those by nearly a fifth of their range, so the shift isn't given as a value."]}, "run_times": {"this_property": ["r²SCAN single point with electric field gradients (12 atoms, 1,152 k-points): 44 s on 4 vCPUs (Intel Xeon).", "r²SCAN single point with electric field gradients on a coarser k-mesh as a check (12 atoms, 588 k-points): 44 s on 4 vCPUs (Intel Xeon).", "r²SCAN single point (12 atoms, 588 k-points): 56 s on 4 vCPUs (AMD EPYC).", "Together these used 9.6 vCPU-minutes."]}}